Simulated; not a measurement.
{"material": "Sn(100) on Hf-ended HfB₂(0001) (aluminium diboride structure)", "family": "metal films on borides", "design": {"metal": "Sn(100)", "substrate": "HfB2(0001):Hf"}, "interface": "Sn(100) on Hf-ended HfB₂(0001) (aluminium diboride structure)", "metal_structure": "β-tin", "model": "A clean film on a clean face, at 0 K. It is strained to a common cell with at least six of its atoms to a layer, and never to a smaller one or a multiple of that, even where the two lattices match, so it usually meets the face at many different sites. The work of adhesion is the work to part them, or twice the metal's surface energy if that is less. The contact angle follows from it by the Young–Dupré equation.", "method": "r²SCAN+rVV10 with PAW at 450 eV, in the DFT code. The learned potential PET-MAD searched for the face's reconstruction and the film's placing, and DFT relaxed the lowest that it found, with the ceramic's lower half held and the film's outer layers rigid. There is no dipole correction. Each material's crystal and surface energy, and an insulator's band edges, were calculated once beforehand, and aren't among this design's timed runs.", "check_against_measurements": {"summary": "The work of adhesion was compared with published wetting, mostly read at second hand (Samsonov 1973, Passerone 2006 and 2007, and others). Nearly all is of liquid drops, whose works were divided by 0.78, the median ratio of the liquids' measured tensions to the calculated surface energies. On 18 pairs, changes were 1.21 J/m² off, against 1.36 for predicting none. All 18 were calculated to wet fully, though 13 were measured at over 90°, perhaps on oxidised faces. Each value is then twice the metal's surface energy, whatever the substrate. With one disputed pair, Cu on TiB₂, the method is no better than predicting no change. The height is unchecked. Those pairs are all on TiB₂, ZrB₂ and HfB₂, so the other borides are unchecked, as are films of Sb, Bi and compounds.", "properties": {"work of adhesion": {"bar": "missed, with an error in a change of 1.21 J/m² where at most 0.45 was allowed, and 55% of signs right where 80% were needed", "least_change_taken_as_resolved": "1.3 J/m²"}}}, "known_limit": "The work to part is the strained film's, while the metal's surface energy is the unstrained one. The contact angle, the cap on the work of adhesion and any interface energy therefore mix the two, and may be biased where the strain changes the film's area by over 5%, as it does in this cell. The size of that bias wasn't calculated.", "caution": "Some of these results are doubtful; see the notes after them.", "work_of_adhesion_J_per_m2": 1.19, "work_to_part_J_per_m2": 3.21, "work_to_part_before_sides_relax_J_per_m2": 3.42, "work_to_part_by_PET_MAD_J_per_m2": 3.08, "contact_angle_degrees": 0, "metal_surface_energy_J_per_m2": 0.59, "ceramic_surface_energy_mean_of_both_faces_J_per_m2": 4.41, "first_layer_above_highest_ceramic_atom_angstrom": 2.43, "first_layer_to_nearest_ceramic_atom": {"Sn–Hf": {"least_angstrom": 2.88, "mean_angstrom": 2.92}, "Sn–B": {"least_angstrom": 4.13, "mean_angstrom": 4.16}}, "in_the_top_angstrom_of_a_cell_of_the_bare_face": "1 Hf", "area_angstrom2": 102.0, "film_principal_strains": [0.0678, 0.0318], "angle_as_laid_between_film_shortest_in_plane_bond_and_face_shortest_repeat_degrees": 14.6, "k_mesh": [4, 2, 1], "structure_relaxed_by_PET_MAD": {"cell_angstrom": [[-3.132, 5.425, 0.0], [-14.096, -8.138, 0.0], [0.0, 0.0, 30.53]], "elements": ["Hf", "Hf", "Hf", "Hf", "Hf", "Hf", "Hf", "Hf", "Hf", "Hf", "Hf", "Hf", "B", "B", "B", "B", "B", "B", "B", "B", "B", "B", "B", "B", "B", "B", "B", "B", "B", "B", "B", "B", "B", "B", "B", "B", "Hf", "Hf", "Hf", "Hf", "Hf", "Hf", "Hf", "Hf", "Hf", "Hf", "Hf", "Hf", "B", "B", "B", "B", "B", "B", "B", "B", "B", "B", "B", "B", "B", "B", "B", "B", "B", "B", "B", "B", "B", "B", "B", "B", "Hf", "Hf", "Hf", "Hf", "Hf", "Hf", "Hf", "Hf", "Hf", "Hf", "Hf", "Hf", "B", "B", "B", "B", "B", "B", "B", "B", "B", "B", "B", "B", "B", "B", "B", "B", "B", "B", "B", "B", "B", "B", "B", "B", "Sn", "Sn", "Sn", "Sn", "Sn", "Sn", "Sn", "Sn", "Sn", "Sn", "Sn", "Sn", "Sn", "Sn", "Sn", "Sn", "Sn", "Sn", "Sn", "Sn", "Sn", "Sn", "Sn", "Sn", "Sn", "Sn", "Sn", "Sn", "Sn", "Sn", "Sn", "Sn", "Sn", "Sn", "Sn", "Sn", "Sn", "Sn", "Sn", "Sn"], "positions_angstrom": [[-14.101, -2.696, 14.033], [-12.502, -5.403, 14.053], [-10.982, -2.726, 14.044], [-9.404, 0.011, 14.077], [-12.512, -0.024, 14.024], [-7.858, -2.701, 14.089], [-6.26, 0.006, 14.02], [-4.704, 2.738, 14.097], [-7.85, 2.706, 14.021], [-3.147, 0.011, 14.077], [-1.536, 2.707, 14.057], [-3.109, 5.428, 14.067], [-14.088, -4.518, 12.351], [-15.659, -1.802, 12.35], [-10.958, -4.52, 12.343], [-9.401, -1.807, 12.361], [-12.526, -1.81, 12.34], [-10.965, 0.909, 12.357], [-6.278, -1.81, 12.361], [-4.696, 0.918, 12.366], [-7.839, 0.904, 12.36], [-6.264, 3.625, 12.367], [-1.563, 0.908, 12.367], [-3.128, 3.618, 12.369], [-12.531, -3.618, 12.342], [-14.096, -0.903, 12.343], [-9.4, -3.618, 12.353], [-7.84, -0.906, 12.362], [-10.961, -0.907, 12.348], [-9.411, 1.811, 12.36], [-4.697, -0.9, 12.363], [-3.13, 1.816, 12.375], [-6.26, 1.817, 12.366], [-4.697, 4.527, 12.377], [-14.09, -6.328, 12.362], [-15.66, -3.618, 12.359], [-14.098, -2.712, 10.621], [-12.53, -5.424, 10.62], [-10.962, -2.711, 10.62], [-9.398, 0.002, 10.624], [-9.396, -5.422, 10.621], [-7.833, -2.709, 10.626], [-6.266, 0.004, 10.632], [-4.698, 2.718, 10.632], [-4.7, -2.709, 10.632], [-3.132, 0.005, 10.632], [-1.568, 2.714, 10.63], [-0.002, 0.002, 10.628], [-14.096, -4.521, 8.891], [-12.529, -7.234, 8.891], [-10.963, -4.521, 8.891], [-9.397, -1.808, 8.891], [-12.529, -1.808, 8.891], [-7.831, -4.521, 8.891], [-6.265, -1.808, 8.891], [-4.698, 0.904, 8.891], [-7.831, 0.904, 8.891], [-3.132, -1.808, 8.891], [-1.566, 0.904, 8.891], [-3.132, 3.617, 8.891], [-12.529, -3.617, 8.891], [-10.963, -6.33, 8.891], [-9.397, -3.617, 8.891], [-7.831, -0.904, 8.891], [-10.963, -0.904, 8.891], [-6.265, -3.617, 8.891], [-4.698, -0.904, 8.891], [-3.132, 1.808, 8.891], [-6.265, 1.808, 8.891], [-1.566, -0.904, 8.891], [-14.096, -6.33, 8.891], [-15.662, -3.617, 8.891], [-14.096, -2.713, 7.114], [-12.529, -5.425, 7.114], [-10.963, -2.713, 7.114], [-9.397, 0.0, 7.114], [-9.397, -5.425, 7.114], [-7.831, -2.713, 7.114], [-6.265, -0.0, 7.114], [-4.698, 2.713, 7.114], [-4.698, -2.713, 7.114], [-3.132, -0.0, 7.114], [-1.566, 2.713, 7.114], [0.0, 0.0, 7.114], [-14.095, -4.521, 5.5], [-12.529, -7.234, 5.5], [-10.962, -4.521, 5.5], [-9.396, -1.808, 5.5], [-12.529, -1.808, 5.5], [-7.83, -4.521, 5.5], [-6.264, -1.808, 5.5], [-4.698, 0.905, 5.5], [-7.83, 0.905, 5.5], [-3.132, -1.808, 5.5], [-1.566, 0.905, 5.5], [-3.132, 3.617, 5.5], [-12.53, -3.617, 5.5], [-14.096, -0.905, 5.5], [-9.398, -3.617, 5.5], [-7.832, -0.905, 5.5], [-10.964, -0.905, 5.5], [-9.398, 1.808, 5.5], [-4.699, -0.905, 5.5], [-3.133, 1.808, 5.5], [-6.265, 1.808, 5.5], [-4.699, 4.521, 5.5], [-14.096, -6.33, 5.5], [-15.662, -3.617, 5.5], [-4.964, 0.992, 16.534], [-7.756, -0.677, 16.51], [-11.049, -1.084, 16.517], [-13.323, -3.949, 16.547], [-16.944, -4.505, 16.561], [-3.494, -1.756, 16.518], [-6.306, -3.459, 16.534], [-10.094, -4.136, 16.516], [-12.29, -7.002, 16.502], [-15.556, -7.328, 16.527], [-2.024, -0.609, 19.191], [-4.83, -2.411, 19.183], [-7.749, -3.953, 19.248], [-10.552, -5.524, 19.241], [-13.314, -7.222, 19.279], [-3.852, 1.922, 19.253], [-6.655, 0.154, 19.197], [-9.581, -1.349, 19.2], [-12.324, -2.951, 19.288], [-15.142, -4.632, 19.208], [-4.841, 1.369, 22.096], [-7.66, -0.258, 22.096], [-10.479, -1.886, 22.096], [-13.298, -3.514, 22.096], [-16.117, -5.141, 22.096], [-3.98, -1.75, 22.096], [-6.799, -3.378, 22.096], [-9.618, -5.006, 22.096], [-12.437, -6.633, 22.096], [-15.256, -8.261, 22.096], [-1.865, -0.53, 25.03], [-4.684, -2.157, 25.03], [-7.503, -3.785, 25.03], [-10.322, -5.412, 25.03], [-13.142, -7.04, 25.03], [-4.136, 1.776, 25.03], [-6.955, 0.149, 25.03], [-9.774, -1.479, 25.03], [-12.594, -3.107, 25.03], [-15.413, -4.734, 25.03]]}, "structure_relaxed_by_DFT": {"cell_angstrom": [[-3.132, 5.425, 0.0], [-14.096, -8.138, 0.0], [0.0, 0.0, 30.53]], "elements": ["Hf", "Hf", "Hf", "Hf", "Hf", "Hf", "Hf", "Hf", "Hf", "Hf", "Hf", "Hf", "B", "B", "B", "B", "B", "B", "B", "B", "B", "B", "B", "B", "B", "B", "B", "B", "B", "B", "B", "B", "B", "B", "B", "B", "Hf", "Hf", "Hf", "Hf", "Hf", "Hf", "Hf", "Hf", "Hf", "Hf", "Hf", "Hf", "B", "B", "B", "B", "B", "B", "B", "B", "B", "B", "B", "B", "B", "B", "B", "B", "B", "B", "B", "B", "B", "B", "B", "B", "Hf", "Hf", "Hf", "Hf", "Hf", "Hf", "Hf", "Hf", "Hf", "Hf", "Hf", "Hf", "B", "B", "B", "B", "B", "B", "B", "B", "B", "B", "B", "B", "B", "B", "B", "B", "B", "B", "B", "B", "B", "B", "B", "B", "Sn", "Sn", "Sn", "Sn", "Sn", "Sn", "Sn", "Sn", "Sn", "Sn", "Sn", "Sn", "Sn", "Sn", "Sn", "Sn", "Sn", "Sn", "Sn", "Sn", "Sn", "Sn", "Sn", "Sn", "Sn", "Sn", "Sn", "Sn", "Sn", "Sn", "Sn", "Sn", "Sn", "Sn", "Sn", "Sn", "Sn", "Sn", "Sn", "Sn"], "positions_angstrom": [[-14.102, -2.716, 14.021], [-12.507, -5.419, 14.03], [-10.974, -2.742, 14.04], [-9.398, -0.003, 14.052], [-12.514, -0.031, 14.024], [-7.85, -2.708, 14.072], [-6.249, -0.01, 14.029], [-4.7, 2.729, 14.081], [-7.839, 2.689, 14.025], [-3.144, -0.004, 14.06], [-1.535, 2.69, 14.047], [-3.105, 5.416, 14.047], [-14.087, -4.528, 12.363], [-15.656, -1.814, 12.358], [-10.958, -4.531, 12.358], [-9.399, -1.817, 12.375], [-12.524, -1.821, 12.361], [-10.965, 0.897, 12.378], [-6.27, -1.818, 12.378], [-4.69, 0.908, 12.378], [-7.832, 0.895, 12.373], [-6.26, 3.616, 12.378], [-1.559, 0.897, 12.377], [-3.123, 3.612, 12.38], [-12.525, -3.624, 12.355], [-14.091, -0.912, 12.358], [-9.397, -3.627, 12.369], [-7.835, -0.912, 12.373], [-10.958, -0.916, 12.363], [-9.407, 1.8, 12.373], [-4.695, -0.91, 12.374], [-3.125, 1.808, 12.391], [-6.258, 1.806, 12.379], [-4.692, 4.52, 12.386], [-14.085, -6.338, 12.371], [-15.654, -3.626, 12.369], [-14.093, -2.718, 10.635], [-12.527, -5.431, 10.636], [-10.96, -2.717, 10.637], [-9.396, -0.005, 10.643], [-9.393, -5.429, 10.638], [-7.83, -2.716, 10.643], [-6.263, -0.002, 10.645], [-4.696, 2.711, 10.648], [-4.697, -2.716, 10.645], [-3.129, -0.002, 10.648], [-1.565, 2.707, 10.644], [0.001, -0.005, 10.643], [-14.096, -4.521, 8.891], [-12.529, -7.234, 8.891], [-10.963, -4.521, 8.891], [-9.397, -1.808, 8.891], [-12.529, -1.808, 8.891], [-7.831, -4.521, 8.891], [-6.265, -1.808, 8.891], [-4.698, 0.904, 8.891], [-7.831, 0.904, 8.891], [-3.132, -1.808, 8.891], [-1.566, 0.904, 8.891], [-3.132, 3.617, 8.891], [-12.529, -3.617, 8.891], [-10.963, -6.33, 8.891], [-9.397, -3.617, 8.891], [-7.831, -0.904, 8.891], [-10.963, -0.904, 8.891], [-6.265, -3.617, 8.891], [-4.698, -0.904, 8.891], [-3.132, 1.808, 8.891], [-6.265, 1.808, 8.891], [-1.566, -0.904, 8.891], [-14.096, -6.33, 8.891], [-15.662, -3.617, 8.891], [-14.096, -2.713, 7.114], [-12.529, -5.425, 7.114], [-10.963, -2.713, 7.114], [-9.397, 0.0, 7.114], [-9.397, -5.425, 7.114], [-7.831, -2.713, 7.114], [-6.265, 0.0, 7.114], [-4.698, 2.713, 7.114], [-4.698, -2.713, 7.114], [-3.132, 0.0, 7.114], [-1.566, 2.713, 7.114], [0.0, 0.0, 7.114], [-14.095, -4.521, 5.5], [-12.529, -7.234, 5.5], [-10.962, -4.521, 5.5], [-9.396, -1.808, 5.5], [-12.529, -1.808, 5.5], [-7.83, -4.521, 5.5], [-6.264, -1.808, 5.5], [-4.698, 0.905, 5.5], [-7.83, 0.905, 5.5], [-3.132, -1.808, 5.5], [-1.566, 0.905, 5.5], [-3.132, 3.617, 5.5], [-12.53, -3.617, 5.5], [-14.096, -0.905, 5.5], [-9.398, -3.617, 5.5], [-7.832, -0.905, 5.5], [-10.964, -0.905, 5.5], [-9.398, 1.808, 5.5], [-4.699, -0.905, 5.5], [-3.133, 1.808, 5.5], [-6.265, 1.808, 5.5], [-4.699, 4.521, 5.5], [-14.096, -6.33, 5.5], [-15.662, -3.617, 5.5], [-4.982, 1.111, 16.515], [-7.738, -0.564, 16.498], [-10.953, -1.142, 16.492], [-13.119, -3.824, 16.506], [-16.856, -4.556, 16.52], [-3.668, -1.697, 16.521], [-6.377, -3.427, 16.505], [-9.954, -4.142, 16.523], [-12.283, -6.973, 16.48], [-15.55, -7.482, 16.513], [-2.035, -0.482, 19.241], [-4.883, -2.232, 19.262], [-7.769, -3.777, 19.248], [-10.596, -5.374, 19.258], [-13.349, -7.052, 19.255], [-4.013, 1.928, 19.279], [-6.851, 0.245, 19.254], [-9.764, -1.246, 19.23], [-12.472, -2.901, 19.271], [-15.338, -4.509, 19.226], [-4.88, 1.429, 22.117], [-7.699, -0.198, 22.117], [-10.518, -1.826, 22.117], [-13.337, -3.454, 22.117], [-16.156, -5.081, 22.117], [-4.019, -1.69, 22.117], [-6.838, -3.318, 22.117], [-9.657, -4.946, 22.117], [-12.476, -6.573, 22.117], [-15.295, -8.201, 22.117], [-1.904, -0.47, 25.051], [-4.723, -2.097, 25.051], [-7.542, -3.725, 25.051], [-10.361, -5.353, 25.051], [-13.18, -6.98, 25.051], [-4.175, 1.836, 25.051], [-6.994, 0.208, 25.051], [-9.813, -1.419, 25.051], [-12.632, -3.047, 25.051], [-15.452, -4.674, 25.051]]}, "work_of_adhesion_is_capped": "The calculated work to part is larger than the metal's own work of cohesion, so the work of adhesion is the latter. The work to part is the interface's, and a margin of under about 0.1 J/m² doesn't settle which would break first.", "notes_on_the_results": {"warnings": ["The first layer's atoms have moved sideways against one another by 0.6 Å in rms, so that layer has turned or rearranged under the rest of the film, and the results are for that structure. In PET-MAD this placing takes 3.08 J/m² to part, against a median of 3.08 for all 16."]}, "run_times": ["search of a film's placings with PET-MAD (148 atoms): 107 s on 16 vCPUs (AMD EPYC).", "r²SCAN+rVV10 relaxation of a slab, 5 runs (40 to 148 atoms): 50 to 410 s each on 16 vCPUs (AMD EPYC)."]}